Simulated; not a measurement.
{"formula": "CsK2CoH6", "space_group": "R-3", "property": "effective masses", "method": {"name": "r²SCAN without spin–orbit coupling or phonons, as the bare bands' conductivity masses, averaged over each edge's carriers at 300 K", "program": "The DFT code and BoltzTraP2 26.3.1"}, "notes": ["A carrier's mass is the harmonic mean over directions.", "The distance to the next band is the least at one k-point, among the states within 0.1 eV of the edge.", "Values are capped at 50 mₑ. A heavier mass is only rough, and the interpolation's noise can make it far too light.", "Coordinates of k are in the reciprocal axes of the conventional cell.", "The remaining notes are on the crystal's structure and ground state.", "The gap in r²SCAN is typically 20 to 30% too narrow, by our tests."], "caution": "Some of these results are doubtful; see the notes after them.", "structure": {"cell": {"a": 6.167, "c": 14.044}, "sites": [["Cs", "3a", 0, 0, 0], ["K", "6c", 0, 0, 0.2597], ["Co", "3b", 0, 0, 0.5], ["H", "18f", 0.021, 0.2152, 0.5637]], "relaxed_in": "r²SCAN", "starting_structure": "a calculated one from the Alexandria database"}, "values": {"electron_mass_mₑ": 0.69, "electron_masses_by_direction_mₑ": {"in the ab plane": 0.67, "along c": 0.72}, "electron_density_of_states_mass_mₑ": 1.5, "effective_density_of_conduction_states_at_300_K_per_cm3": 4.7e+19, "conduction_bottom_at": "zone-boundary point k = (0, 0.5, 1)", "distance_to_the_next_conduction_band_eV": 0.42, "hole_mass_mₑ": "over 50", "hole_density_of_states_mass_mₑ": "over 50", "valence_top_at": "zone-boundary point k = (0.5, 0, 0.5)", "distance_to_the_next_valence_band_eV": 0.0}, "ground_state": {"method": "r²SCAN", "program": "dft", "energy_above_hull_meV_per_atom": 37, "magnetic_order": "none"}, "notes_on_the_results": {"notes": ["The valence band comes within 0.02 eV of its top at the zone-boundary point k = (0, 0.5, 1) too.", "Holes, whose edge lies at the zone-boundary point k = (0.5, 0, 0.5): 120 mₑ in all directions. Their band comes within 0.02 eV of that edge at the zone-boundary point k = (0, 0.5, 1), where the gap counts as direct. Their density-of-states mass, with all bands and valleys, is 75 mₑ. At the edge's own wavevector, the next band lies 0.02 eV lower. Among the states within 0.1 eV of the edge, that vertical distance falls to zero."], "on_the_method": {"known_error": "We have no test on bands as narrow as its holes', whose masses depend strongly on the functional, and whose real carriers often hop as small polarons."}}, "run_times": {"this_property": ["r²SCAN single point with band energies (10 atoms, 4×4×4 k-mesh, bands at 60 k-points): 11 s on 4 vCPUs (Intel Xeon).", "r²SCAN single point with band energies, 4 runs (10 atoms, 4×4×4 k-mesh): from 6 s (bands at 263 k-points) to 11 s (bands at 291 k-points) on 16 vCPUs, summing to 34 s.", "BoltzTraP2, band interpolation and Boltzmann transport (10 atoms, 5 bands, 574 irreducible k-points): 7 s on 4 vCPUs (AMD EPYC).", "Together these used 10 vCPU-minutes."]}}